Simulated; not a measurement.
{"formula": "Sr(PF6)F", "space_group": "P-1", "property": "electric field gradients and quadrupole couplings", "method": {"name": "r²SCAN", "program": "dft", "known_error": "In our tests on 74 crystals, 83 quadrupole couplings of various elements lay typically 10% from the measured ones, and within 25% four times in five, though small ones can be far off."}, "notes": ["The gradients are for atoms at rest. Vzz is the tensor's principal value of largest size. A coupling is the size of eQVzz/h, for the isotope's tabulated quadrupole moment Q (Stone, IAEA, INDC(NDS)-0833, 2021). A site's number counts its element's sites in the structure's order.", "The remaining notes are on the crystal's structure and ground state.", "The gap of a halide in r²SCAN is typically 25 to 35% too narrow, by our tests."], "caution": "The crystal's structure or ground state is in some doubt; see the notes after the results.", "values": {"sites": {"Sr": {"Vzz_1e21_V_per_m2": 8.2, "asymmetry": 0.54, "Vzz_axis": "at 82° to its shortest bond (to F)", "isotope": "87Sr", "quadrupole_coupling_size_MHz": 60.5, "highest_NQR_line_MHz": 9.84}, "P": {"Vzz_1e21_V_per_m2": -1.42, "asymmetry": 0.03}, "F1": {"Vzz_1e21_V_per_m2": 19.7, "asymmetry": 0.07}, "F2": {"Vzz_1e21_V_per_m2": 19.7, "asymmetry": 0.05}, "F3": {"Vzz_1e21_V_per_m2": 19.3, "asymmetry": 0.07}, "F4": {"Vzz_1e21_V_per_m2": -1.28, "asymmetry": 0.77}, "F5": {"Vzz_1e21_V_per_m2": 20.0, "asymmetry": 0.02}, "F6": {"Vzz_1e21_V_per_m2": 19.2, "asymmetry": 0.06}, "F7": {"Vzz_1e21_V_per_m2": 19.9, "asymmetry": 0.05}}}, "structure": {"cell": {"a": 4.607, "b": 7.026, "c": 7.57, "alpha": 104.43, "beta": 85.76, "gamma": 98.12}, "sites": [["Sr", "2i", 0.2377, 0.3163, 0.3312], ["P", "2i", 0.3371, 0.1857, 0.8135], ["F", "2i", 0.1187, -0.0138, 0.8257], ["F", "2i", 0.2, 0.1795, 0.6202], ["F", "2i", 0.0979, 0.319, 0.9214], ["F", "2i", 0.2556, 0.6031, 0.5882], ["F", "2i", 0.441, 0.619, 0.2031], ["F", "2i", 0.5268, 0.8084, 0.9934], ["F", "2i", 0.4216, -0.0483, 0.2928]], "relaxed_in": "r²SCAN", "starting_structure": "a guess, made by putting other elements into another crystal's structure, and relaxing or resizing it with learned potentials"}, "ground_state": {"method": "r²SCAN", "program": "dft", "energy_above_hull_meV_per_atom": 0, "magnetic_order": "none"}, "notes_on_the_results": {"notes": ["The remaining notes are on the crystal's structure and ground state.", "The crystal's relaxation moved far from the starting structure."]}, "run_times": {"this_property": ["r²SCAN single point with electric field gradients (18 atoms, 180 k-points): 9 s on 16 vCPUs (AMD EPYC)."]}}